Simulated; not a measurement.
{"film": "amorphous In–Ga–Zn oxide (In:Ga:Zn = 5:1:3)", "defect": "one H in an oxygen vacancy", "method": "Plane-wave PAW DFT in VASP 6.6.1, with the potentials In_d, Ga_d_GW, Zn, O and H, at 450 eV, in a periodic amorphous cell of about 72 metal atoms, made self-consistent at the one k-point (¼, ¼, ¼). Each run begins with a rough one in PBEsol, which in a charged cell gives a BRMIX warning, as it starts from neutral atoms. Every run is a single point at a structure that r²SCAN relaxed in our DFT code, in a cell that a learned potential had quenched. A defect's structure is a minimum from a search about one site. It needn't be the lowest there, nor its charge the stable one. The cell has one defect for about 100 O, and a uniform background cancels any charge. Its O are matched to the perfect film's by the least movement, which also names any vacant site, and a distance from the defect is from the nearest of that site and its H. r²SCAN and LAK are meta-GGAs, and HSE06 is a screened hybrid. A quadrupole coupling, as NMR sees it, is C_Q = eQV_zz/h, where V_zz is the largest principal value in size of the electric field gradient at the nucleus, with the atoms at rest and no spin. η is that tensor's asymmetry, from 0 to 1, and near 1 the sign of C_Q means little. Q is 2.85783 for ²H, −25.58 for ¹⁷O, 772 for ¹¹⁵In, 107 for ⁷¹Ga and 122 for ⁶⁷Zn, in mb (Pyykkö, Mol. Phys. 116, 1328, 2018), the last good to 8%. The cores are frozen, so their polarisation is left out. The atoms described are any H, any hydroxyl's O, the nearest metal to any H on metal and, where electrons are trapped, the nearby metal or pair of metals whose spheres gain most s electrons in r²SCAN. Beside an H, those must also match the metals that hold the electrons in our DFT code. If that leaves no O or no metal, the most changed one is added, which is that within 4 Å whose 1s level the defect moves most, up or down. In, Ga and Zn count as bonded to O within 2.65, 2.35 and 2.5 Å, and to H within 2.45, 2.2 and 2.25, and H to O within 1.3.", "film's_making": "The film is modelled by 6 cubic, periodic and stoichiometric cells of 168 atoms, with no surface and no hydrogen of their own. A learned potential cooled each from a melt, at 10 K/ps from 1,900 to 700 K, at no pressure. 2 more of this film's cells were dropped for beginning to crystallise. r²SCAN relaxed the cells to zero pressure, though a cube keeps a shear stress of about 1 GPa, and aged them: it put a vacancy (neutral, and +2) or a proton at each O, or a hydride beside each metal atom, relaxed, undid that and relaxed again, and kept any form that was over 0.04 eV lower with no O–O or metal–metal bond. A wider search can still find lower ones. A sputtered or ALD film isn't made so, and its structure may differ.", "known_errors": "Against PySCF's r²SCAN with all electrons in 11 small molecules, the gradients at In, Ga and Zn were on average 10 to 12% too small with the usual potentials, and 2 to 4% with semicore ones, which free the next s and p shells. With either they were about 4% too small at O, and 3% too large at H. In four cells of amorphous InGaZnO₄, semicore potentials raised In's by 10%, Ga's by 9% and Zn's by 4%. No value here is corrected for that. In five defects' cells with the usual potentials, a cutoff of 600 eV or four k-points moved an element's in r²SCAN by under 1% on average. No larger cell was tried, and no second code has repeated a film.", "lab_check": "Against seven measured couplings of Zn, Ga and O in crystalline oxides and hydroxides, r²SCAN's median miss was 20%, which misses our bar of 15%, LAK's 20% and HSE06's 18%. r²SCAN's were 20 to 26% too small at three Ga, 43% at the one Zn, and up to 17% too large at three O. With semicore potentials, which we tried afterwards, its median miss was 18%. We found none at In or H, or in a film.", "series": "Quadrupole couplings: single H atoms in oxygen vacancies in amorphous In–Ga–Zn oxide (In:Ga:Zn = 5:1:3)", "cell": {"name": "cell 6, site 143", "atoms_with_no_defect": "In40 Ga8 Zn24 O96", "side_Å": 12.89, "film's_density_g/cm³": 6.31}, "charge": "+1", "hydrogen_is": "H on metal", "metals_about_the_vacant_site_in_the_perfect_film": "In2Zn2", "atoms_within_4_Å_of_the_defect_or_described_below,_by_their_numbers_in_this_cell,_xyz_in_Å": "the vacant site: -0.30 -0.63 0.59; H 167: 0.00 0.00 0.00; Zn 64: -0.55 -0.81 -1.39; O 90: -1.13 -1.31 1.96; In 39: -0.57 1.01 1.56; Zn 55: -2.57 -1.28 0.66; In 19: 0.50 -2.51 2.20; O 96: -1.06 0.83 -2.37; O 74: 0.51 2.68 0.28; O 142: -2.73 0.72 0.55; Zn 69: 0.02 2.30 -1.61; O 141: -1.96 -2.22 -1.04; O 147: 2.55 -1.32 -0.05; O 161: 0.81 -2.21 -1.99; O 103: 0.44 -3.62 0.39; O 120: 1.97 1.55 -1.84; O 83: 1.09 1.03 2.97; In 23: 2.70 -0.43 -1.90; O 162: -1.72 0.72 3.44; Ga 47: -1.73 -1.16 3.77; O 125: 2.37 -1.88 2.68; In 5: 2.54 2.63 0.00; O 164: -1.27 2.93 2.07; In 12: -0.66 -3.83 -1.48; In 13: -3.47 1.10 -1.41; In 15: 2.29 -3.36 -0.61", "nuclei": [{"nucleus": "²H of atom 167", "is": "an H on metal", "neighbours_(and_how_many_O_each_metal_has)": "Zn at 1.70 Å (3 O), In at 1.94 Å (6 O); nearest O at 2.61 and 2.73 Å", "C_Q_MHz": {"r²SCAN": 0.063, "LAK": 0.064, "HSE06": 0.065}, "η": {"r²SCAN": 0.1, "LAK": 0.1, "HSE06": 0.1}}, {"nucleus": "¹⁷O of atom 141", "is": "the most changed O within 4 Å", "neighbours_(and_how_many_O_each_metal_has)": "Zn at 2.02 Å (3 O), Zn at 2.04 Å (4 O), In at 2.12 Å (5 O), In at 2.18 Å (5 O)", "from_the_defect_Å": 2.82, "in_the_perfect_film": "Zn at 2.02 Å (4 O), In at 2.08 Å (5 O), In at 2.14 Å (6 O), Zn at 2.26 Å (5 O)", "moved_from_there_Å": 0.2, "in_the_perfect_film_in_r²SCAN": {"C_Q_MHz": 4.09, "η": 0.32}, "C_Q_MHz": {"r²SCAN": 3.72, "LAK": 3.4, "HSE06": 3.96}, "η": {"r²SCAN": 0.4, "LAK": 0.45, "HSE06": 0.36}}, {"nucleus": "⁶⁷Zn of atom 64", "is": "the nearest metal to an H on metal", "neighbours": "O at 1.98, 2.02 and 2.04 Å; H at 1.70 Å; nearest metal Zn at 2.92 Å", "from_the_defect_Å": 1.7, "in_the_perfect_film": "O at 1.93, 1.99, 2.02 and 2.03 Å; nearest metal Zn at 2.81 Å", "moved_from_there_Å": 0.16, "in_the_perfect_film_in_r²SCAN": {"C_Q_MHz": -13.5, "η": 0.64}, "C_Q_MHz": {"r²SCAN": -14.2, "LAK": -14.3, "HSE06": -14.7}, "η": {"r²SCAN": 0.49, "LAK": 0.52, "HSE06": 0.48}}], "other_atoms_within_4_Å": {"columns": "the atom (and its neighbours), its distance from the defect in Å, C_Q in MHz in the perfect film in r²SCAN, the same here in r²SCAN, LAK and HSE06, and η here in r²SCAN", "rows": ["O 90 (In2GaZn, was InGaZn2) 1.74 2.85 2.46 2.30 2.57 0.92", "In 39 (6 O and 1 H, was 5 O) 1.92 -178 -162 -162 -166 0.27", "Zn 55 (4 O, was 5 O) 2.36 22.4 -18.9 -19.1 -19.7 0.68", "In 19 (5 O) 2.61 -201 244 243 256 0.95", "O 96 (InGaZn2, was GaZn2) 2.73 4.11 2.51 2.44 2.56 0.68", "O 74 (In2Zn2) 2.75 2.47 2.55 2.43 2.66 0.35", "O 142 (In3Zn, was In2Zn) 2.77 3.03 1.96 1.87 2.15 0.10", "Zn 69 (4 O) 2.80 -24.4 24.8 25.3 25.1 0.48", "O 147 (In3) 2.87 4.92 5.03 4.67 5.28 0.21", "O 161 (In4Zn) 3.08 -2.16 -2.23 -2.22 -2.17 0.62", "O 103 (In4) 3.09 1.76 2.06 1.91 2.19 0.65", "O 120 (In2Zn2, was In2Zn) 3.11 4.57 -2.64 -2.48 -2.83 0.93", "O 83 (In3) 3.22 4.16 4.95 4.54 5.27 0.36", "In 23 (5 O) 3.33 -148 -166 -165 -175 0.76", "O 162 (In3Ga) 3.45 -2.65 -3.06 -2.89 -3.17 0.68", "Ga 47 (5 O) 3.53 10.6 -11.9 -12.1 -12.4 0.97", "O 125 (In4) 3.62 -3.55 3.57 3.26 3.77 0.69", "In 5 (5 O) 3.66 231 -270 -267 -287 0.62", "O 164 (In2Zn2) 3.81 -1.93 -1.46 -1.37 -1.51 0.56", "In 12 (5 O) 3.83 291 275 272 286 0.62", "In 13 (6 O, was 5 O) 3.91 356 394 390 415 0.73", "In 15 (6 O) 3.95 171 192 190 202 0.40"]}, "run_times": ["r²SCAN ground state, with core levels and field gradients, in VASP, 2 runs (168 atoms): 529 to 766 s each on 16 vCPUs (AMD EPYC, Intel Xeon).", "LAK ground state, with core levels and field gradients, in VASP (168 atoms): 854 s on 16 vCPUs (AMD EPYC).", "HSE06 ground state, with core levels and field gradients, in VASP (168 atoms): 3,459 s on 16 vCPUs (AMD EPYC)."]}